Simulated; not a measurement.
{"formula": "YIr2GaB", "space_group": "Cmcm", "property": "electric field gradients and quadrupole couplings", "method": {"name": "r²SCAN", "program": "dft", "known_error": "These runs use's own PAW data, which differ from the ground state's."}, "notes": ["The gradients are for atoms at rest. Vzz is the tensor's principal value of largest size. A coupling is the size of eQVzz/h, for the isotope's tabulated quadrupole moment Q (Stone, IAEA, INDC(NDS)-0833, 2021).", "Spin–orbit coupling is left out, which can move the gradients at and beside Ir. In our tests it moved some heavy elements' by next to nothing, and Bi's in Bi₂Se₃ by over half."], "caution": "Some of these results are doubtful; see the notes after them.", "values": {"sites": {"Y": {"Vzz_1e21_V_per_m2": -1.51, "asymmetry": 0.86}, "Ir": {"Vzz_1e21_V_per_m2": -18.4, "asymmetry": 0.12, "Vzz_axis": "at 84° to its shortest bond (to B)", "isotope": "191Ir", "quadrupole_coupling_size_MHz": 363, "highest_NQR_line_MHz": 182}, "Ga": {"Vzz_1e21_V_per_m2": 6.04, "asymmetry": 0.41, "isotope": "69Ga", "quadrupole_coupling_size_MHz": 25.0, "highest_NQR_line_MHz": 12.8}, "B": {"Vzz_1e21_V_per_m2": -2.12, "asymmetry": 0.11, "isotope": "11B", "quadrupole_coupling_size_MHz": 2.08, "highest_NQR_line_MHz": 1.04}}}, "structure": {"cell": {"a": 3.987, "b": 11.167, "c": 7.318}, "sites": [["Y", "4c", 0, 0.4506, 0.25], ["Ir", "8f", 0, 0.1654, 0.0604], ["Ga", "4c", 0, 0.7333, 0.25], ["B", "4a", 0, 0, 0]], "relaxed_in": "r²SCAN", "starting_structure": "a calculated one from the Alexandria database"}, "ground_state": {"method": "r²SCAN", "program": "dft", "energy_above_hull_meV_per_atom": 61, "magnetic_order": "none"}, "notes_on_the_results": {"notes": ["Among the atoms of Ir, Vzz lies along 2 different directions.", "By Löwdin's projections in the DFT code, Ir's d orbitals hold 7.96 electrons, and dxy + dx²−y² − (dxz + dyz)/2 − dz² is −0.08, with z along the axis of Vzz. These counts move charge from anions to cations, so they compare only between sites with like neighbours, and to about 0.03 electron. A positive imbalance makes Vzz more positive, but uneven p orbitals, which aren't counted, often outweigh it.", "The gradient at Ir is less sure than the known error says.", "At Y, Ga and B, a coarser mesh of k-points may change the gradient by up to a quarter, or by 0.04 × 10²¹ V/m² where it is small.", "Where the asymmetry is near 1, Vzz's sign and axis say little."]}, "run_times": {"this_property": ["r²SCAN single point with electric field gradients (10 atoms, 2,400 k-points): 3.2 min on 4 vCPUs (Intel Xeon).", "r²SCAN single point with electric field gradients on a coarser k-mesh as a check (10 atoms, 1,152 k-points): 1.9 min on 4 vCPUs (Intel Xeon).", "r²SCAN single point (10 atoms, 540 k-points): 41 s on 4 vCPUs (Intel Xeon).", "Together these used 23 vCPU-minutes."]}}